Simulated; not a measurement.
{"formula": "KNp4O12", "space_group": "C2/m", "property": "Bader charges", "method": {"name": "r²SCAN+U (U = 1 eV on Np), with Bader's analysis of the density", "program": "our DFT code", "known_error": "In our tests on over 100 crystals, our DFT code's and VASP's mean charges of an element differed by 0.01 e in the median, and by about 0.3 e at most, in perchlorates, where our DFT code's match a calculation with all the electrons."}, "notes": ["Sites are numbered by element in the order of the structure's list, and are given only where an element's atoms differ by 0.05 e or more.", "A Bader charge is not an oxidation state: in a salt it's usually smaller, and in an alloy it also counts how the atoms share the space.", "Our own script averages the atoms' charges, and gives any maximum of the density on a bond between two like atoms of a non-metal or metalloid to those atoms.", "The values leave out spin–orbit coupling.", "The remaining notes are on the crystal's structure and ground state.", "The ground state's moments on neptunium are the spins alone, without the orbital moments that spin–orbit coupling brings. The real moments on neptunium, and their order, may be quite different, or they may vanish.", "With spin–orbit coupling a gap in r²SCAN+U is usually too narrow, so it needn't be nearer the real one than the gap without.", "r²SCAN+U can choose the wrong magnetic order, or give one to a crystal that really has none.", "With a U, an order of the f orbitals can distort a crystal far more than it really does."], "caution": "The crystal's structure or ground state is in some doubt; see the notes after the results.", "values": {"mean_charges_e": {"K": 0.86, "Np": 2.87, "O": -1.03}, "charges_of_unlike_sites_e": {"Np1": 2.89, "Np2": 2.78, "Np3": 2.91}, "mean_basin_volumes_Å3": {"K": 17.0, "Np": 15.1, "O": 16.7}}, "structure": {"cell": {"a": 8.388, "b": 11.785, "c": 7.27, "beta": 124.35}, "sites": [["K", "2a", 0, 0, 0], ["Np", "2c", 0, 0, 0.5], ["Np", "2d", 0, 0.5, 0.5], ["Np", "4e", 0.25, 0.25, 0], ["O", "4g", 0, 0.2453, 0], ["O", "4i", 0.27, 0, 0.4854], ["O", "8j", 0.1092, 0.1162, 0.7334], ["O", "8j", 0.1471, 0.3679, 0.787]], "relaxed_in": "r²SCAN+U (U = 1 eV on Np)", "starting_structure": "a calculated one from the Alexandria database"}, "ground_state": {"method": "r²SCAN+U", "program": "our DFT code", "energy_above_hull_meV_per_atom": 26, "magnetic_order": "antiferromagnetic"}, "notes_on_the_results": {"notes": ["The basins leave out 7% of the cell, where the density is under 0.001 electrons per bohr³.", "The remaining notes are on the crystal's structure and ground state.", "The crystal's relaxation began in space group Im-3m with 17 atoms in the primitive cell, and didn't keep that symmetry.", "The ground state's band edges weren't searched for again with spin–orbit coupling, so its gap with that may be too wide."]}, "run_times": {"this_property": ["Our DFT code, r²SCAN+U single point with Bader charges (34 atoms, 90 k-points, spin-polarised): 2.0 min on 16 vCPUs (Intel Xeon)."]}}